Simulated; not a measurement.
{"formula": "C8H10Cl2O4Pb2", "space_group": "P2_1/c", "property": "effective masses", "method": {"name": "r²SCAN+rVV10 without spin–orbit coupling or phonons, as the bare bands' conductivity masses, averaged over each edge's carriers at 300 K", "program": "The DFT code and BoltzTraP2 26.3.1", "known_error": "Without spin–orbit coupling, masses in compounds of Tl, Pb, Bi, Po or At can be far off, and in our tests on two lead chalcogenides were about four times the measured ones or more."}, "notes": ["A carrier's mass is the harmonic mean over directions.", "The distance to the next band is the least at one k-point, among the states within 0.1 eV of the edge.", "Spin–orbit coupling on its heavy atoms can change the masses markedly.", "Values are capped at 50 mₑ. A heavier mass is only rough, and the interpolation's noise can make it far too light.", "The remaining notes are on the crystal's structure and ground state.", "The gap in r²SCAN+rVV10 is typically 20 to 30% too narrow, by our tests.", "With spin–orbit coupling a gap in r²SCAN+rVV10 is usually too narrow, so it needn't be nearer the real one than the gap without."], "structure": {"cell": {"a": 9.737, "b": 8.886, "c": 6.57, "beta": 96.23}, "sites": [["Pb", "4e", 0.0629, 0.1234, 0.2559], ["H", "4e", 0.2901, 0.579, 0.6533], ["H", "4e", 0.3567, 0.6049, 0.3072], ["H", "4e", 0.3726, 0.099, 0.1817], ["H", "4e", 0.4801, 0.0995, 0.6444], ["H", "4e", 0.4897, 0.2053, 0.8715], ["C", "4e", 0.2294, 0.0841, 0.7961], ["C", "4e", 0.3632, 0.0079, 0.8776], ["C", "4e", 0.3765, 0.5123, 0.6101], ["C", "4e", 0.4888, 0.0901, 0.8111], ["O", "4e", 0.1212, 0.0637, 0.8892], ["O", "4e", 0.226, 0.1673, 0.6409], ["Cl", "4e", 0.1353, 0.679, 0.9631]], "relaxed_in": "r²SCAN+rVV10", "starting_structure": "a measured one from the Crystallography Open Database"}, "values": {"electron_mass_mₑ": 1.8, "electron_masses_by_direction_mₑ": {"along b": 1.1, "along c": 1.3, "normal to the bc plane": "over 50"}, "electron_density_of_states_mass_mₑ": 2.9, "effective_density_of_conduction_states_at_300_K_per_cm3": 1.2e+20, "conduction_bottom_at": "Γ", "distance_to_the_next_conduction_band_eV": 0.06, "hole_mass_mₑ": 2.3, "hole_masses_by_direction_mₑ": {"at 2° from c": 1.4, "along b": 2.1, "at 2° from the normal to the bc plane": 8.8}, "hole_density_of_states_mass_mₑ": 2.3, "effective_density_of_valence_states_at_300_K_per_cm3": 9e+19, "valence_top_at": "Γ", "distance_to_the_next_valence_band_eV": 0.16}, "ground_state": {"method": "r²SCAN+rVV10", "program": "dft", "energy_above_hull_meV_per_atom": 88, "magnetic_order": "none"}, "notes_on_the_results": {"notes": ["Electrons, whose edge lies at Γ: 1.14 mₑ along b, 1.33 along c and 340 normal to the bc plane, with a harmonic mean of 1.84. Their density-of-states mass, with all bands and valleys, is 2.88 mₑ. At the edge's own wavevector, the next band lies 0.12 eV higher. Among the states within 0.1 eV of the edge, that vertical distance falls to about 0.06 eV."]}, "run_times": {"this_property": ["r²SCAN+rVV10 single point with band energies, 6 runs (52 atoms, 16 k-points): from 10 s (bands at 1 k-point) to 65 s (bands at 320 k-points) on 16 vCPUs (AMD EPYC), summing to 3.8 min.", "BoltzTraP2, band interpolation and Boltzmann transport (52 atoms, 8 bands, 419 irreducible k-points): 5 s on 4 vCPUs (AMD EPYC).", "Together these used 61 vCPU-minutes."]}}